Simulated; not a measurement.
{"material": "amorphous ScTaO₄ on GaN", "family": "amorphous insulators on GaN and silicon carbide", "design": {"channel": "GaN", "host": "Sc", "guest": "Ta", "share": 0.5, "nitrogen": 0}, "what": "one periodic stack of amorphous ScTaO₄ and GaN(0001), with two interfaces", "formula": "Ga120Sc18Ta18H18N120O81", "method": "Quenched from the melt with the learned potential PET-MAD, and partly relaxed in r²SCAN with the channel's inner planes held. The barriers use this stack's line-up, HSE06 edges for the channel, and dielectric-dependent PBE0 edges for the vibrating glass. The channel is two mirrored halves, whose backs are capped with hydrogen and face each other across a gap.", "check_against_measurements": {"summary": "Barriers for holes were compared with 18 photoemission values from three groups, mostly of simple oxides on GaN. A change of insulator within one group's values was 0.63 eV off, against 1.03 eV for predicting no change, but among the metal oxides alone it was hardly better than predicting no change. Barriers for electrons failed the same check (1.6 eV off, no better than no change), and oxynitrides, the interface's own dipole and the other properties are unchecked.", "properties": {"barrier for holes": {"bar": "missed, with an error in a change of 0.63 eV, where 0.5 was allowed and predicting no change gives 1.03", "least_change_taken_as_resolved": "0.65 eV"}}, "failed": {"barrier for electrons": "an error in a change of 1.63 eV, against a bar of 0.50 and 1.60 for predicting no change"}}, "known_limit": "Against 12 measured cases on GaN and SiC, ten of this method's conduction edges were within about 0.8 eV, as often high as low. MgO's was about 3 eV too low, and that of an oxide of Al and Ti 1.5 eV too high. So a change in the barrier for electrons between insulators was no better than predicting none.", "caveats": ["By our own rule, a cell is partly crystallised if its cations' strongest Bragg peak is over half a perfect crystal's. Glassy ones have 0.15 to 0.4 of it, and some lie between.", "The hybrid's gaps of these glasses can miss those of real films by about 2 eV either way. Silica's is 9.9 eV against a measured 8.9 (Afanas'ev and Stesmans, 2000), and MgO's barriers on GaN are 2.3 eV for holes and 0.1 for electrons, against a measured 1.2 and 2.8 (Supardan and colleagues, 2019)."], "against_photoemission": "This very pair wasn't compared. In the check's Ta₂O₅ on GaN, the insulator's conduction edge over the channel's valence edge is 0.78 eV above one group's measured value, and the barrier for holes is 0.44 eV above one group's measured value. This design may miss by another amount.", "quench_ps": 13.8, "partly_crystallised": false, "strongest_bragg_peak_of_the_cations": 0.291, "barriers_ev": {"electrons": 2.079, "holes": 0.516}, "r2scan_gap_at_one_k_point_ev": 2.071, "largest_force_left_ev_angstrom": 0.093, "structure_from_learned_potential": {"lattice_angstrom": [[9.567, 5.524, 0.0], [-9.567, 5.524, 0.0], [0.0, 0.0, 46.395]], "sites_fractional": [["Ga", 0.9999, 0.5012, 0.604], ["Ga", 0.1661, 0.8396, 0.6034], ["Ga", 0.9968, 0.9986, 0.6059], ["Ga", 0.1797, 0.3298, 0.6101], ["Ga", 0.3246, 0.6633, 0.6041], ["Ga", 0.3361, 0.1849, 0.6037], ["Ga", 0.4806, 0.4771, 0.6048], ["Ga", 0.6608, 0.8289, 0.5989], ["Ga", 0.4963, 0.0087, 0.603], ["Ga", 0.6707, 0.3378, 0.6018], ["Ga", 0.8377, 0.6687, 0.6075], ["Ga", 0.8346, 0.1681, 0.6059], ["N", 0.1645, 0.6716, 0.5903], ["N", 0.3315, 0.0098, 0.5902], ["N", 0.1574, 0.1614, 0.591], ["N", 0.3294, 0.502, 0.5905], ["N", 0.4951, 0.8352, 0.5926], ["N", 0.5089, 0.3343, 0.5875], ["N", 0.6591, 0.6577, 0.5949], ["N", 0.8284, 0.9979, 0.5919], ["N", 0.6707, 0.1681, 0.5905], ["N", 0.8362, 0.5058, 0.5906], ["N", 0.9952, 0.834, 0.5908], ["N", 0.0023, 0.3318, 0.5926], ["Ga", 0.1658, 0.6671, 0.5485], ["Ga", 0.3324, 0.0018, 0.5485], ["Ga", 0.1653, 0.1668, 0.5492], ["Ga", 0.3315, 0.4989, 0.549], ["Ga", 0.4975, 0.8331, 0.5483], ["Ga", 0.5007, 0.3329, 0.5471], ["Ga", 0.666, 0.6629, 0.5492], ["Ga", 0.8351, 0.002, 0.5485], ["Ga", 0.6682, 0.1674, 0.5485], ["Ga", 0.8344, 0.5013, 0.5487], ["Ga", 0.9993, 0.8336, 0.549], ["Ga", 0.0015, 0.3331, 0.5502], ["N", 0.0, 0.5, 0.535], ["N", 0.1667, 0.8333, 0.535], ["N", 0.0, 0.0, 0.535], ["N", 0.1667, 0.3333, 0.535], ["N", 0.3333, 0.6667, 0.535], ["N", 0.3333, 0.1667, 0.535], ["N", 0.5, 0.5, 0.535], ["N", 0.6667, 0.8333, 0.535], ["N", 0.5, 0.0, 0.535], ["N", 0.6667, 0.3333, 0.535], ["N", 0.8333, 0.6667, 0.535], ["N", 0.8333, 0.1667, 0.535], ["Ga", 0.0, 0.5, 0.4928], ["Ga", 0.1667, 0.8333, 0.4928], ["Ga", 0.0, 0.0, 0.4928], ["Ga", 0.1667, 0.3333, 0.4928], ["Ga", 0.3333, 0.6667, 0.4928], ["Ga", 0.3333, 0.1667, 0.4928], ["Ga", 0.5, 0.5, 0.4928], ["Ga", 0.6667, 0.8333, 0.4928], ["Ga", 0.5, 0.0, 0.4928], ["Ga", 0.6667, 0.3333, 0.4928], ["Ga", 0.8333, 0.6667, 0.4928], ["Ga", 0.8333, 0.1667, 0.4928], ["N", 0.1667, 0.6667, 0.479], ["N", 0.3333, 1.0, 0.479], ["N", 0.1667, 0.1667, 0.479], ["N", 0.3333, 0.5, 0.479], ["N", 0.5, 0.8333, 0.479], ["N", 0.5, 0.3333, 0.479], ["N", 0.6667, 0.6667, 0.479], ["N", 0.8333, 1.0, 0.479], ["N", 0.6667, 0.1667, 0.479], ["N", 0.8333, 0.5, 0.479], ["N", 0.0, 0.8333, 0.479], ["N", 1.0, 0.3333, 0.479], ["Ga", 0.1667, 0.6667, 0.4368], ["Ga", 0.3333, 1.0, 0.4368], ["Ga", 0.1667, 0.1667, 0.4368], ["Ga", 0.3333, 0.5, 0.4368], ["Ga", 0.5, 0.8333, 0.4368], ["Ga", 0.5, 0.3333, 0.4368], ["Ga", 0.6667, 0.6667, 0.4368], ["Ga", 0.8333, 1.0, 0.4368], ["Ga", 0.6667, 0.1667, 0.4368], ["Ga", 0.8333, 0.5, 0.4368], ["Ga", 0.0, 0.8333, 0.4368], ["Ga", 1.0, 0.3333, 0.4368], ["N", 0.0, 0.5, 0.423], ["N", 0.1667, 0.8333, 0.423], ["N", 0.0, 0.0, 0.423], ["N", 0.1667, 0.3333, 0.423], ["N", 0.3333, 0.6667, 0.423], ["N", 0.3333, 0.1667, 0.423], ["N", 0.5, 0.5, 0.423], ["N", 0.6667, 0.8333, 0.423], ["N", 0.5, 0.0, 0.423], ["N", 0.6667, 0.3333, 0.423], ["N", 0.8333, 0.6667, 0.423], ["N", 0.8333, 0.1667, 0.423], ["Ga", 0.0, 0.5, 0.3808], ["Ga", 0.1667, 0.8333, 0.3808], ["Ga", 0.0, 0.0, 0.3808], ["Ga", 0.1667, 0.3333, 0.3808], ["Ga", 0.3333, 0.6667, 0.3808], ["Ga", 0.3333, 0.1667, 0.3808], ["Ga", 0.5, 0.5, 0.3808], ["Ga", 0.6667, 0.8333, 0.3808], ["Ga", 0.5, 0.0, 0.3808], ["Ga", 0.6667, 0.3333, 0.3808], ["Ga", 0.8333, 0.6667, 0.3808], ["Ga", 0.8333, 0.1667, 0.3808], ["N", 0.1667, 0.6667, 0.367], ["N", 0.3333, 1.0, 0.367], ["N", 0.1667, 0.1667, 0.367], ["N", 0.3333, 0.5, 0.367], ["N", 0.5, 0.8333, 0.367], ["N", 0.5, 0.3333, 0.367], ["N", 0.6667, 0.6667, 0.367], ["N", 0.8333, 1.0, 0.367], ["N", 0.6667, 0.1667, 0.367], ["N", 0.8333, 0.5, 0.367], ["N", 0.0, 0.8333, 0.367], ["N", 1.0, 0.3333, 0.367], ["H", 0.3333, 1.0, 0.3451], ["H", 0.1667, 0.1667, 0.3451], ["H", 0.3333, 0.5, 0.3451], ["H", 0.5, 0.8333, 0.3451], ["H", 0.6667, 0.6667, 0.3451], ["H", 0.6667, 0.1667, 0.3451], ["H", 0.8333, 0.5, 0.3451], ["H", 0.0, 0.8333, 0.3451], ["H", 1.0, 0.3333, 0.3451], ["Ga", 0.0054, 0.4987, 0.0011], ["Ga", 0.1726, 0.8351, 0.9999], ["Ga", 0.0039, 0.0008, 0.0019], ["Ga", 0.172, 0.3336, 0.001], ["Ga", 0.3404, 0.6648, 0.9978], ["Ga", 0.3363, 0.1657, 0.0023], ["Ga", 0.5014, 0.4958, 0.999], ["Ga", 0.6739, 0.8361, 0.9996], ["Ga", 0.5023, 0.0006, 0.0003], ["Ga", 0.6696, 0.3316, 0.0013], ["Ga", 0.8356, 0.6651, 0.9993], ["Ga", 0.8386, 0.1684, 0.0013], ["N", 0.1734, 0.6673, 0.0131], ["N", 0.3357, 0.9995, 0.015], ["N", 0.1704, 0.1676, 0.0151], ["N", 0.3386, 0.5002, 0.0137], ["N", 0.5051, 0.8331, 0.0125], ["N", 0.5038, 0.333, 0.0145], ["N", 0.6684, 0.6651, 0.0126], ["N", 0.8371, 0.0011, 0.0144], ["N", 0.6704, 0.166, 0.0141], ["N", 0.8377, 0.5007, 0.0136], ["N", 0.0018, 0.8303, 0.0133], ["N", 0.0059, 0.3343, 0.015], ["Ga", 0.1683, 0.667, 0.0554], ["Ga", 0.3335, 0.9997, 0.0565], ["Ga", 0.1673, 0.1673, 0.0566], ["Ga", 0.3342, 0.5004, 0.0557], ["Ga", 0.5004, 0.8328, 0.0552], ["Ga", 0.5004, 0.3338, 0.0563], ["Ga", 0.6667, 0.6662, 0.0553], ["Ga", 0.8336, 0.0001, 0.0563], ["Ga", 0.667, 0.1664, 0.0561], ["Ga", 0.8341, 0.5005, 0.0559], ["Ga", 0.0004, 0.8325, 0.0558], ["Ga", 0.001, 0.3336, 0.0565], ["N", 0.0, 0.5, 0.0698], ["N", 0.1667, 0.8333, 0.0698], ["N", 0.0, 0.0, 0.0698], ["N", 0.1667, 0.3333, 0.0698], ["N", 0.3333, 0.6667, 0.0698], ["N", 0.3333, 0.1667, 0.0698], ["N", 0.5, 0.5, 0.0698], ["N", 0.6667, 0.8333, 0.0698], ["N", 0.5, 0.0, 0.0698], ["N", 0.6667, 0.3333, 0.0698], ["N", 0.8333, 0.6667, 0.0698], ["N", 0.8333, 0.1667, 0.0698], ["Ga", 0.0, 0.5, 0.112], ["Ga", 0.1667, 0.8333, 0.112], ["Ga", 0.0, 0.0, 0.112], ["Ga", 0.1667, 0.3333, 0.112], ["Ga", 0.3333, 0.6667, 0.112], ["Ga", 0.3333, 0.1667, 0.112], ["Ga", 0.5, 0.5, 0.112], ["Ga", 0.6667, 0.8333, 0.112], ["Ga", 0.5, 0.0, 0.112], ["Ga", 0.6667, 0.3333, 0.112], ["Ga", 0.8333, 0.6667, 0.112], ["Ga", 0.8333, 0.1667, 0.112], ["N", 0.1667, 0.6667, 0.1258], ["N", 0.3333, 1.0, 0.1258], ["N", 0.1667, 0.1667, 0.1258], ["N", 0.3333, 0.5, 0.1258], ["N", 0.5, 0.8333, 0.1258], ["N", 0.5, 0.3333, 0.1258], ["N", 0.6667, 0.6667, 0.1258], ["N", 0.8333, 1.0, 0.1258], ["N", 0.6667, 0.1667, 0.1258], ["N", 0.8333, 0.5, 0.1258], ["N", 0.0, 0.8333, 0.1258], ["N", 1.0, 0.3333, 0.1258], ["Ga", 0.1667, 0.6667, 0.1679], ["Ga", 0.3333, 1.0, 0.1679], ["Ga", 0.1667, 0.1667, 0.1679], ["Ga", 0.3333, 0.5, 0.1679], ["Ga", 0.5, 0.8333, 0.1679], ["Ga", 0.5, 0.3333, 0.1679], ["Ga", 0.6667, 0.6667, 0.1679], ["Ga", 0.8333, 1.0, 0.1679], ["Ga", 0.6667, 0.1667, 0.1679], ["Ga", 0.8333, 0.5, 0.1679], ["Ga", 0.0, 0.8333, 0.1679], ["Ga", 1.0, 0.3333, 0.1679], ["N", 0.0, 0.5, 0.1817], ["N", 0.1667, 0.8333, 0.1817], ["N", 0.0, 0.0, 0.1817], ["N", 0.1667, 0.3333, 0.1817], ["N", 0.3333, 0.6667, 0.1817], ["N", 0.3333, 0.1667, 0.1817], ["N", 0.5, 0.5, 0.1817], ["N", 0.6667, 0.8333, 0.1817], ["N", 0.5, 0.0, 0.1817], ["N", 0.6667, 0.3333, 0.1817], ["N", 0.8333, 0.6667, 0.1817], ["N", 0.8333, 0.1667, 0.1817], ["Ga", 0.0, 0.5, 0.2239], ["Ga", 0.1667, 0.8333, 0.2239], ["Ga", 0.0, 0.0, 0.2239], ["Ga", 0.1667, 0.3333, 0.2239], ["Ga", 0.3333, 0.6667, 0.2239], ["Ga", 0.3333, 0.1667, 0.2239], ["Ga", 0.5, 0.5, 0.2239], ["Ga", 0.6667, 0.8333, 0.2239], ["Ga", 0.5, 0.0, 0.2239], ["Ga", 0.6667, 0.3333, 0.2239], ["Ga", 0.8333, 0.6667, 0.2239], ["Ga", 0.8333, 0.1667, 0.2239], ["N", 0.1667, 0.6667, 0.2377], ["N", 0.3333, 1.0, 0.2377], ["N", 0.1667, 0.1667, 0.2377], ["N", 0.3333, 0.5, 0.2377], ["N", 0.5, 0.8333, 0.2377], ["N", 0.5, 0.3333, 0.2377], ["N", 0.6667, 0.6667, 0.2377], ["N", 0.8333, 1.0, 0.2377], ["N", 0.6667, 0.1667, 0.2377], ["N", 0.8333, 0.5, 0.2377], ["N", 0.0, 0.8333, 0.2377], ["N", 1.0, 0.3333, 0.2377], ["H", 0.3333, 1.0, 0.2597], ["H", 0.1667, 0.1667, 0.2597], ["H", 0.3333, 0.5, 0.2597], ["H", 0.5, 0.8333, 0.2597], ["H", 0.6667, 0.6667, 0.2597], ["H", 0.6667, 0.1667, 0.2597], ["H", 0.8333, 0.5, 0.2597], ["H", 0.0, 0.8333, 0.2597], ["H", 1.0, 0.3333, 0.2597], ["O", 0.4933, 0.4719, 0.959], ["O", 0.8966, 0.8508, 0.9051], ["O", 0.6726, 0.3429, 0.6419], ["Ta", 0.4639, 0.7791, 0.7756], ["Sc", 0.0037, 0.1841, 0.8366], ["Ta", 0.3535, 0.9889, 0.9343], ["O", 0.726, 0.858, 0.8672], ["O", 0.0511, 0.427, 0.7541], ["Ta", 0.6393, 0.9115, 0.8393], ["O", 0.329, 0.7698, 0.8023], ["O", 0.3658, 0.1498, 0.847], ["O", 0.9008, 0.5011, 0.8585], ["Sc", 0.1633, 0.6615, 0.719], ["Sc", 0.1909, 0.673, 0.9372], ["O", 0.0363, 0.0156, 0.9631], ["O", 0.3301, 0.8414, 0.9129], ["O", 0.2861, 0.6284, 0.6429], ["Ta", 0.1206, 0.5883, 0.7845], ["O", 0.8331, 0.1893, 0.7617], ["O", 0.4875, 0.0095, 0.9617], ["O", 0.7249, 0.8531, 0.9606], ["O", 0.8946, 0.3524, 0.9108], ["O", 0.98, 0.9946, 0.6458], ["O", 0.9581, 0.1941, 0.7122], ["Sc", 0.8505, 0.4951, 0.9339], ["O", 0.7473, 0.7341, 0.7501], ["O", 0.0088, 0.4918, 0.9609], ["Sc", 0.5964, 0.621, 0.8678], ["Sc", 0.8708, 0.5424, 0.6756], ["Sc", 0.881, 0.3425, 0.7273], ["O", 0.4917, 0.0486, 0.6414], ["O", 0.8753, 0.6911, 0.6467], ["O", 0.2265, 0.326, 0.7502], ["O", 0.7078, 0.4385, 0.8128], ["O", 0.1737, 0.3254, 0.9606], ["O", 0.8137, 0.6878, 0.8503], ["Ta", 0.5273, 0.3357, 0.935], ["Ta", 0.1431, 0.4895, 0.6651], ["Sc", 0.8409, 0.6066, 0.7504], ["O", 0.7931, 0.1383, 0.6477], ["O", 0.4818, 0.9195, 0.8494], ["O", 0.5793, 0.1724, 0.8084], ["Ta", 0.7637, 0.7569, 0.9333], ["O", 0.3799, 0.5015, 0.8827], ["Sc", 0.2655, 0.8327, 0.8419], ["O", 0.6863, 0.9026, 0.6939], ["O", 0.2017, 0.0217, 0.9162], ["O", 0.0762, 0.2335, 0.7948], ["O", 0.673, 0.4648, 0.9127], ["O", 0.2835, 0.6571, 0.7531], ["O", 0.8957, 0.8783, 0.6955], ["O", 0.2005, 0.8408, 0.9605], ["O", 0.0205, 0.6238, 0.9112], ["Ta", 0.0347, 0.8707, 0.6707], ["O", 0.6434, 0.8553, 0.7976], ["O", 0.0393, 0.1837, 0.9168], ["O", 0.5403, 0.0832, 0.6936], ["Ta", 0.5083, 0.2807, 0.8234], ["O", 0.2118, 0.5028, 0.8054], ["O", 0.9564, 0.0153, 0.7585], ["O", 0.94, 0.4579, 0.8019], ["O", 0.7637, 0.327, 0.6913], ["O", 0.8286, 0.6574, 0.9577], ["Ta", 0.0366, 0.4992, 0.8809], ["O", 0.9944, 0.5053, 0.6438], ["Sc", 0.5285, 0.9158, 0.7162], ["Ta", 0.9618, 0.9025, 0.8628], ["Ta", 0.1666, 0.1412, 0.9373], ["Sc", 0.3751, 0.5353, 0.7304], ["O", 0.1677, 0.4894, 0.9165], ["O", 0.5308, 0.4134, 0.8546], ["O", 0.3369, 0.1677, 0.962], ["O", 0.1785, 0.8734, 0.6421], ["Ta", 0.6951, 0.731, 0.7119], ["Ta", 0.2865, 0.38, 0.7906], ["O", 0.0127, 0.4906, 0.6967], ["O", 0.6686, 0.3467, 0.9615], ["O", 0.1021, 0.8627, 0.8576], ["O", 0.8706, 0.1976, 0.9625], ["Sc", 0.8813, 0.0462, 0.6802], ["O", 0.3525, 0.33, 0.6295], ["O", 0.5301, 0.5687, 0.7029], ["O", 0.7694, 0.401, 0.7525], ["O", 0.1119, 0.3249, 0.6484], ["O", 0.0479, 0.6646, 0.7534], ["O", 0.7824, 0.6085, 0.7078], ["O", 0.5332, 0.7489, 0.7355], ["O", 0.3349, 0.8236, 0.7004], ["Sc", 0.3721, 0.5176, 0.9277], ["O", 0.2709, 0.3468, 0.8334], ["O", 0.2055, 0.6511, 0.8638], ["O", 0.3434, 0.3104, 0.917], ["O", 0.5946, 0.6619, 0.9141], ["O", 0.4289, 0.5577, 0.7759], ["Sc", 0.3381, 0.9632, 0.6737], ["O", 0.3411, 0.6446, 0.9582], ["Ta", 0.8789, 0.5958, 0.8246], ["Sc", 0.3232, 0.2827, 0.8699], ["Sc", 0.76, 0.2915, 0.7885], ["O", 0.0869, 0.6983, 0.815], ["O", 0.7908, 0.0973, 0.8346], ["Sc", 0.2989, 0.5418, 0.8478], ["O", 0.0662, 0.3676, 0.8607], ["O", 0.5016, 0.6813, 0.8398], ["O", 0.4098, 0.304, 0.7926], ["O", 0.2526, 0.5359, 0.6994], ["O", 0.0463, 0.7284, 0.6911], ["O", 0.9275, 0.9519, 0.8246], ["O", 0.1976, 0.0128, 0.687], ["Sc", 0.8378, 0.864, 0.7863], ["Ta", 0.0073, 0.3139, 0.9368], ["O", 0.0779, 0.1012, 0.8665], ["Ta", 0.0105, 0.2009, 0.754], ["Ta", 0.6644, 0.1925, 0.6632], ["O", 0.8695, 0.7003, 0.7915], ["O", 0.5054, 0.9439, 0.758], ["O", 0.4856, 0.1673, 0.9162]]}, "structure_after_r2scan": {"lattice_angstrom": [[9.567, 5.524, 0.0], [-9.567, 5.524, 0.0], [0.0, 0.0, 46.395]], "sites_fractional": [["Ga", 0.9974, 0.5005, 0.6039], ["Ga", 0.1635, 0.8392, 0.6038], ["Ga", 0.9942, 0.9978, 0.606], ["Ga", 0.1786, 0.3292, 0.6105], ["Ga", 0.3218, 0.6622, 0.6045], ["Ga", 0.3343, 0.1838, 0.6041], ["Ga", 0.4791, 0.4767, 0.6051], ["Ga", 0.6592, 0.8291, 0.5991], ["Ga", 0.4936, 0.0083, 0.603], ["Ga", 0.6682, 0.3371, 0.6017], ["Ga", 0.8355, 0.6681, 0.6072], ["Ga", 0.8321, 0.1674, 0.606], ["N", 0.1625, 0.6714, 0.5903], ["N", 0.3287, 0.0088, 0.5902], ["N", 0.1558, 0.1609, 0.5911], ["N", 0.3278, 0.5015, 0.5907], ["N", 0.4928, 0.8347, 0.5927], ["N", 0.5062, 0.3335, 0.5875], ["N", 0.6572, 0.6578, 0.5945], ["N", 0.8266, 0.998, 0.5917], ["N", 0.6684, 0.1674, 0.5904], ["N", 0.8338, 0.5049, 0.5903], ["N", 0.9934, 0.8338, 0.5907], ["N", 1.0, 0.3313, 0.5925], ["Ga", 0.1656, 0.6672, 0.5487], ["Ga", 0.3319, 0.0018, 0.5486], ["Ga", 0.165, 0.1668, 0.5494], ["Ga", 0.3312, 0.4988, 0.5492], ["Ga", 0.4971, 0.8331, 0.5486], ["Ga", 0.5004, 0.3328, 0.5471], ["Ga", 0.6656, 0.6627, 0.5495], ["Ga", 0.8349, 0.0021, 0.5487], ["Ga", 0.668, 0.1674, 0.5486], ["Ga", 0.8341, 0.5012, 0.5487], ["Ga", 0.9992, 0.8337, 0.5491], ["Ga", 0.0011, 0.333, 0.5503], ["N", 0.0, 0.5, 0.535], ["N", 0.1667, 0.8333, 0.535], ["N", 0.0, 0.0, 0.535], ["N", 0.1667, 0.3333, 0.535], ["N", 0.3333, 0.6667, 0.535], ["N", 0.3333, 0.1667, 0.535], ["N", 0.5, 0.5, 0.535], ["N", 0.6667, 0.8333, 0.535], ["N", 0.5, 0.0, 0.535], ["N", 0.6667, 0.3333, 0.535], ["N", 0.8333, 0.6667, 0.535], ["N", 0.8333, 0.1667, 0.535], ["Ga", 0.0, 0.5, 0.4928], ["Ga", 0.1667, 0.8333, 0.4928], ["Ga", 0.0, 0.0, 0.4928], ["Ga", 0.1667, 0.3333, 0.4928], ["Ga", 0.3333, 0.6667, 0.4928], ["Ga", 0.3333, 0.1667, 0.4928], ["Ga", 0.5, 0.5, 0.4928], ["Ga", 0.6667, 0.8333, 0.4928], ["Ga", 0.5, 0.0, 0.4928], ["Ga", 0.6667, 0.3333, 0.4928], ["Ga", 0.8333, 0.6667, 0.4928], ["Ga", 0.8333, 0.1667, 0.4928], ["N", 0.1667, 0.6667, 0.479], ["N", 0.3333, 1.0, 0.479], ["N", 0.1667, 0.1667, 0.479], ["N", 0.3333, 0.5, 0.479], ["N", 0.5, 0.8333, 0.479], ["N", 0.5, 0.3333, 0.479], ["N", 0.6667, 0.6667, 0.479], ["N", 0.8333, 1.0, 0.479], ["N", 0.6667, 0.1667, 0.479], ["N", 0.8333, 0.5, 0.479], ["N", 0.0, 0.8333, 0.479], ["N", 1.0, 0.3333, 0.479], ["Ga", 0.1667, 0.6667, 0.4368], ["Ga", 0.3333, 1.0, 0.4368], ["Ga", 0.1667, 0.1667, 0.4368], ["Ga", 0.3333, 0.5, 0.4368], ["Ga", 0.5, 0.8333, 0.4368], ["Ga", 0.5, 0.3333, 0.4368], ["Ga", 0.6667, 0.6667, 0.4368], ["Ga", 0.8333, 1.0, 0.4368], ["Ga", 0.6667, 0.1667, 0.4368], ["Ga", 0.8333, 0.5, 0.4368], ["Ga", 0.0, 0.8333, 0.4368], ["Ga", 1.0, 0.3333, 0.4368], ["N", 0.0, 0.5, 0.423], ["N", 0.1667, 0.8333, 0.423], ["N", 0.0, 0.0, 0.423], ["N", 0.1667, 0.3333, 0.423], ["N", 0.3333, 0.6667, 0.423], ["N", 0.3333, 0.1667, 0.423], ["N", 0.5, 0.5, 0.423], ["N", 0.6667, 0.8333, 0.423], ["N", 0.5, 0.0, 0.423], ["N", 0.6667, 0.3333, 0.423], ["N", 0.8333, 0.6667, 0.423], ["N", 0.8333, 0.1667, 0.423], ["Ga", 0.0, 0.5, 0.3808], ["Ga", 0.1667, 0.8333, 0.3808], ["Ga", 0.0, 0.0, 0.3808], ["Ga", 0.1667, 0.3333, 0.3808], ["Ga", 0.3333, 0.6667, 0.3808], ["Ga", 0.3333, 0.1667, 0.3808], ["Ga", 0.5, 0.5, 0.3808], ["Ga", 0.6667, 0.8333, 0.3808], ["Ga", 0.5, 0.0, 0.3808], ["Ga", 0.6667, 0.3333, 0.3808], ["Ga", 0.8333, 0.6667, 0.3808], ["Ga", 0.8333, 0.1667, 0.3808], ["N", 0.1667, 0.6667, 0.367], ["N", 0.3333, 1.0, 0.367], ["N", 0.1667, 0.1667, 0.367], ["N", 0.3333, 0.5, 0.367], ["N", 0.5, 0.8333, 0.367], ["N", 0.5, 0.3333, 0.367], ["N", 0.6667, 0.6667, 0.367], ["N", 0.8333, 1.0, 0.367], ["N", 0.6667, 0.1667, 0.367], ["N", 0.8333, 0.5, 0.367], ["N", 0.0, 0.8333, 0.367], ["N", 1.0, 0.3333, 0.367], ["H", 0.3333, 1.0, 0.3451], ["H", 0.1667, 0.1667, 0.3451], ["H", 0.3333, 0.5, 0.3451], ["H", 0.5, 0.8333, 0.3451], ["H", 0.6667, 0.6667, 0.3451], ["H", 0.6667, 0.1667, 0.3451], ["H", 0.8333, 0.5, 0.3451], ["H", 0.0, 0.8333, 0.3451], ["H", 1.0, 0.3333, 0.3451], ["Ga", 0.0051, 0.4985, 0.0013], ["Ga", 0.1727, 0.8359, 0.9996], ["Ga", 0.0038, 0.0002, 0.0019], ["Ga", 0.1719, 0.334, 0.0009], ["Ga", 0.3388, 0.6648, 0.9973], ["Ga", 0.337, 0.1668, 0.0022], ["Ga", 0.502, 0.4978, 0.9995], ["Ga", 0.6734, 0.8321, 0.9986], ["Ga", 0.5026, 0.0004, 0.9998], ["Ga", 0.6691, 0.3317, 0.0014], ["Ga", 0.8359, 0.6646, 0.9997], ["Ga", 0.838, 0.1675, 0.0012], ["N", 0.1729, 0.6679, 0.013], ["N", 0.3364, 0.0002, 0.0147], ["N", 0.171, 0.1682, 0.0151], ["N", 0.3381, 0.5008, 0.0136], ["N", 0.5054, 0.8326, 0.012], ["N", 0.5038, 0.3339, 0.0146], ["N", 0.6691, 0.6642, 0.0134], ["N", 0.8357, 0.9991, 0.0138], ["N", 0.6701, 0.1658, 0.014], ["N", 0.8374, 0.4992, 0.0139], ["N", 0.0028, 0.8309, 0.0134], ["N", 0.0058, 0.3336, 0.015], ["Ga", 0.1683, 0.6672, 0.0553], ["Ga", 0.3336, 0.9998, 0.0562], ["Ga", 0.1674, 0.1674, 0.0565], ["Ga", 0.3341, 0.5006, 0.0556], ["Ga", 0.5006, 0.8328, 0.0548], ["Ga", 0.5004, 0.334, 0.0563], ["Ga", 0.6668, 0.6662, 0.0555], ["Ga", 0.833, 0.9995, 0.0559], ["Ga", 0.6667, 0.1663, 0.056], ["Ga", 0.834, 0.5003, 0.056], ["Ga", 0.0005, 0.8325, 0.0557], ["Ga", 0.001, 0.3335, 0.0564], ["N", 0.0, 0.5, 0.0698], ["N", 0.1667, 0.8333, 0.0698], ["N", 0.0, 0.0, 0.0698], ["N", 0.1667, 0.3333, 0.0698], ["N", 0.3333, 0.6667, 0.0698], ["N", 0.3333, 0.1667, 0.0698], ["N", 0.5, 0.5, 0.0698], ["N", 0.6667, 0.8333, 0.0698], ["N", 0.5, 0.0, 0.0698], ["N", 0.6667, 0.3333, 0.0698], ["N", 0.8333, 0.6667, 0.0698], ["N", 0.8333, 0.1667, 0.0698], ["Ga", 0.0, 0.5, 0.112], ["Ga", 0.1667, 0.8333, 0.112], ["Ga", 0.0, 0.0, 0.112], ["Ga", 0.1667, 0.3333, 0.112], ["Ga", 0.3333, 0.6667, 0.112], ["Ga", 0.3333, 0.1667, 0.112], ["Ga", 0.5, 0.5, 0.112], ["Ga", 0.6667, 0.8333, 0.112], ["Ga", 0.5, 0.0, 0.112], ["Ga", 0.6667, 0.3333, 0.112], ["Ga", 0.8333, 0.6667, 0.112], ["Ga", 0.8333, 0.1667, 0.112], ["N", 0.1667, 0.6667, 0.1258], ["N", 0.3333, 1.0, 0.1258], ["N", 0.1667, 0.1667, 0.1258], ["N", 0.3333, 0.5, 0.1258], ["N", 0.5, 0.8333, 0.1258], ["N", 0.5, 0.3333, 0.1258], ["N", 0.6667, 0.6667, 0.1258], ["N", 0.8333, 1.0, 0.1258], ["N", 0.6667, 0.1667, 0.1258], ["N", 0.8333, 0.5, 0.1258], ["N", 0.0, 0.8333, 0.1258], ["N", 1.0, 0.3333, 0.1258], ["Ga", 0.1667, 0.6667, 0.1679], ["Ga", 0.3333, 1.0, 0.1679], ["Ga", 0.1667, 0.1667, 0.1679], ["Ga", 0.3333, 0.5, 0.1679], ["Ga", 0.5, 0.8333, 0.1679], ["Ga", 0.5, 0.3333, 0.1679], ["Ga", 0.6667, 0.6667, 0.1679], ["Ga", 0.8333, 1.0, 0.1679], ["Ga", 0.6667, 0.1667, 0.1679], ["Ga", 0.8333, 0.5, 0.1679], ["Ga", 0.0, 0.8333, 0.1679], ["Ga", 1.0, 0.3333, 0.1679], ["N", 0.0, 0.5, 0.1817], ["N", 0.1667, 0.8333, 0.1817], ["N", 0.0, 0.0, 0.1817], ["N", 0.1667, 0.3333, 0.1817], ["N", 0.3333, 0.6667, 0.1817], ["N", 0.3333, 0.1667, 0.1817], ["N", 0.5, 0.5, 0.1817], ["N", 0.6667, 0.8333, 0.1817], ["N", 0.5, 0.0, 0.1817], ["N", 0.6667, 0.3333, 0.1817], ["N", 0.8333, 0.6667, 0.1817], ["N", 0.8333, 0.1667, 0.1817], ["Ga", 0.0, 0.5, 0.2239], ["Ga", 0.1667, 0.8333, 0.2239], ["Ga", 0.0, 0.0, 0.2239], ["Ga", 0.1667, 0.3333, 0.2239], ["Ga", 0.3333, 0.6667, 0.2239], ["Ga", 0.3333, 0.1667, 0.2239], ["Ga", 0.5, 0.5, 0.2239], ["Ga", 0.6667, 0.8333, 0.2239], ["Ga", 0.5, 0.0, 0.2239], ["Ga", 0.6667, 0.3333, 0.2239], ["Ga", 0.8333, 0.6667, 0.2239], ["Ga", 0.8333, 0.1667, 0.2239], ["N", 0.1667, 0.6667, 0.2377], ["N", 0.3333, 1.0, 0.2377], ["N", 0.1667, 0.1667, 0.2377], ["N", 0.3333, 0.5, 0.2377], ["N", 0.5, 0.8333, 0.2377], ["N", 0.5, 0.3333, 0.2377], ["N", 0.6667, 0.6667, 0.2377], ["N", 0.8333, 1.0, 0.2377], ["N", 0.6667, 0.1667, 0.2377], ["N", 0.8333, 0.5, 0.2377], ["N", 0.0, 0.8333, 0.2377], ["N", 1.0, 0.3333, 0.2377], ["H", 0.3333, 1.0, 0.2597], ["H", 0.1667, 0.1667, 0.2597], ["H", 0.3333, 0.5, 0.2597], ["H", 0.5, 0.8333, 0.2597], ["H", 0.6667, 0.6667, 0.2597], ["H", 0.6667, 0.1667, 0.2597], ["H", 0.8333, 0.5, 0.2597], ["H", 0.0, 0.8333, 0.2597], ["H", 1.0, 0.3333, 0.2597], ["O", 0.497, 0.4819, 0.9594], ["O", 0.8627, 0.8147, 0.905], ["O", 0.6662, 0.3414, 0.6415], ["Ta", 0.4431, 0.7671, 0.7751], ["Sc", 0.9806, 0.169, 0.8368], ["Ta", 0.3536, 0.9923, 0.9338], ["O", 0.7043, 0.8447, 0.8663], ["O", 0.0338, 0.4155, 0.7542], ["Ta", 0.6171, 0.8994, 0.8387], ["O", 0.3046, 0.7587, 0.801], ["O", 0.3426, 0.135, 0.8464], ["O", 0.8811, 0.4927, 0.8587], ["Sc", 0.151, 0.6588, 0.7185], ["Sc", 0.1863, 0.6753, 0.9361], ["O", 0.0394, 0.0203, 0.9635], ["O", 0.3272, 0.8446, 0.9122], ["O", 0.2795, 0.6264, 0.643], ["Ta", 0.1022, 0.5793, 0.7841], ["O", 0.8127, 0.1802, 0.7608], ["O", 0.4867, 0.0114, 0.9612], ["O", 0.7109, 0.8202, 0.96], ["O", 0.8846, 0.3477, 0.9115], ["O", 0.9705, 0.9905, 0.6456], ["O", 0.9402, 0.1862, 0.7118], ["Sc", 0.8494, 0.4945, 0.9358], ["O", 0.7308, 0.7266, 0.7493], ["O", 0.0069, 0.4895, 0.9612], ["Sc", 0.5735, 0.6098, 0.8667], ["Sc", 0.8604, 0.5382, 0.6754], ["Sc", 0.8676, 0.3358, 0.7271], ["O", 0.4838, 0.0501, 0.641], ["O", 0.8689, 0.6887, 0.6461], ["O", 0.206, 0.3136, 0.7499], ["O", 0.6855, 0.4229, 0.8124], ["O", 0.1728, 0.3275, 0.9605], ["O", 0.7866, 0.6711, 0.8491], ["Ta", 0.5219, 0.3382, 0.9356], ["Ta", 0.1349, 0.4864, 0.6649], ["Sc", 0.8238, 0.598, 0.7499], ["O", 0.7845, 0.1351, 0.6475], ["O", 0.459, 0.9069, 0.8484], ["O", 0.5563, 0.1582, 0.8073], ["Ta", 0.7303, 0.7104, 0.9323], ["O", 0.3556, 0.4846, 0.8813], ["Sc", 0.2421, 0.8227, 0.841], ["O", 0.6725, 0.8935, 0.6933], ["O", 0.2029, 0.0266, 0.9161], ["O", 0.0543, 0.223, 0.7947], ["O", 0.6738, 0.4934, 0.9164], ["O", 0.2653, 0.6464, 0.7526], ["O", 0.8831, 0.8714, 0.6951], ["O", 0.2007, 0.8444, 0.9601], ["O", 0.0113, 0.6195, 0.9113], ["Ta", 0.0253, 0.8672, 0.6708], ["O", 0.6222, 0.8434, 0.7972], ["O", 0.0403, 0.1869, 0.9166], ["O", 0.534, 0.0791, 0.6934], ["Ta", 0.486, 0.2654, 0.8228], ["O", 0.1916, 0.4919, 0.8046], ["O", 0.935, 0.0049, 0.7586], ["O", 0.9197, 0.4493, 0.8013], ["O", 0.7534, 0.3255, 0.6908], ["O", 0.8307, 0.6476, 0.9595], ["Ta", 0.0182, 0.4913, 0.8805], ["O", 0.9881, 0.5035, 0.6434], ["Sc", 0.5158, 0.9082, 0.7161], ["Ta", 0.9324, 0.8834, 0.8629], ["Ta", 0.1651, 0.1448, 0.9375], ["Sc", 0.3598, 0.5245, 0.7302], ["O", 0.1585, 0.4883, 0.9159], ["O", 0.5106, 0.3979, 0.8548], ["O", 0.3421, 0.1761, 0.9619], ["O", 0.1727, 0.874, 0.6423], ["Ta", 0.6797, 0.7228, 0.7112], ["Ta", 0.2651, 0.3676, 0.7903], ["O", 0.002, 0.4863, 0.6964], ["O", 0.6612, 0.342, 0.9616], ["O", 0.0753, 0.8467, 0.8576], ["O", 0.8683, 0.1951, 0.9626], ["Sc", 0.8691, 0.0392, 0.6803], ["O", 0.3508, 0.3294, 0.6297], ["O", 0.5151, 0.5609, 0.702], ["O", 0.7533, 0.3928, 0.7517], ["O", 0.1072, 0.3229, 0.6482], ["O", 0.0305, 0.6545, 0.7527], ["O", 0.7688, 0.6024, 0.7068], ["O", 0.5151, 0.7385, 0.7351], ["O", 0.3231, 0.822, 0.6999], ["Sc", 0.3598, 0.5152, 0.9267], ["O", 0.2472, 0.3318, 0.8331], ["O", 0.1861, 0.6417, 0.8631], ["O", 0.3426, 0.3132, 0.9175], ["O", 0.5622, 0.6531, 0.9121], ["O", 0.4092, 0.5454, 0.7756], ["Sc", 0.3309, 0.9656, 0.674], ["O", 0.3311, 0.6426, 0.9579], ["Ta", 0.857, 0.5824, 0.8239], ["Sc", 0.3089, 0.275, 0.8697], ["Sc", 0.739, 0.2815, 0.7878], ["O", 0.065, 0.6874, 0.8145], ["O", 0.7684, 0.085, 0.834], ["Sc", 0.275, 0.5279, 0.8471], ["O", 0.0441, 0.3567, 0.8606], ["O", 0.4782, 0.6685, 0.8388], ["O", 0.3881, 0.291, 0.7922], ["O", 0.2421, 0.5337, 0.6991], ["O", 0.0346, 0.7241, 0.6909], ["O", 0.9043, 0.937, 0.8243], ["O", 0.1864, 0.0104, 0.6873], ["Sc", 0.8163, 0.8514, 0.7863], ["Ta", 0.003, 0.314, 0.9368], ["O", 0.0435, 0.0801, 0.8675], ["Ta", 0.9903, 0.1906, 0.7542], ["Ta", 0.6565, 0.1903, 0.6631], ["O", 0.8469, 0.6857, 0.7909], ["O", 0.4879, 0.9329, 0.7577], ["O", 0.4881, 0.175, 0.916]]}, "definitions": "The barrier for holes is the channel's valence edge less the insulator's, and that for electrons is the insulator's conduction edge less the channel's. By our own rule, the glass's valence edge passes over one filled level for every 20 anions, which in oxides usually puts it 0.2 to 0.7 eV under the highest, and with nitrogen can put it further. Its conduction edge passes over up to as many empty levels that are spread over fewer than ten atoms.", "run_times": ["r²SCAN and HSE06 on the channel's crystal (4 atoms): 11 s on 16 vCPUs (Intel Xeon).", "melt, quench and vibrations of the glass with PET-MAD, 6 runs (102 atoms): 1,487 to 1,581 s each on 4 vCPUs (AMD EPYC).", "r²SCAN relaxation of the glass in the DFT code, 6 runs (102 atoms): 207 to 460 s each on 16 vCPUs (AMD EPYC).", "levels of the glass in the DFT code, once with HSE06 and twice with dielectric-dependent PBE0, 6 runs (102 atoms): 228 to 411 s each on 16 vCPUs (AMD EPYC).", "melt and quench of the insulator on the channel with PET-MAD, 10 runs (285 atoms): 631 to 4,311 s each on 16 vCPUs (AMD EPYC, Intel Xeon).", "r²SCAN relaxation of the stack in the DFT code, 10 runs (375 atoms): 412 to 736 s each on 16 vCPUs (AMD EPYC, Intel Xeon)."]}